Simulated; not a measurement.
{"formula": "AuS", "space_group": "C2/m", "property": "Seebeck coefficient against doping and temperature", "of": {"carriers": "holes"}, "method": {"name": "Boltzmann equation at a constant relaxation time, on r²SCAN's bands with spin–orbit coupling and without rVV10", "program": "The DFT code and BoltzTraP2 26.3.1", "known_error": "In our tests on 18 doped crystals with gaps under 1 eV in r²SCAN, it missed 76 measured coefficients by 24 μV/K in the median, and nine in ten by under 100."}, "notes": ["BoltzTraP2 interpolated the bands from 666 k-points that symmetry leaves distinct, and misses further points near the edges by about 1 meV.", "The undoped values hang on the gap, and the coefficient above all on the assumption that electrons and holes have the same relaxation time. At 300 K they hold only for a perfect crystal, since a real one's defects can outnumber so few carriers. At 300 K the coefficient can be tens of μV/K off, since the sums count no state over 18 kT from the Fermi level.", "Each mass is that of one parabolic band with as many holes and the same conductivity or Seebeck coefficient. Those are of the holes alone, and count the undoped crystal's own among them.", "The values without an axis are for grains of all orientations side by side. In so low a symmetry the axes are the conductivity's principal ones, which are found anew at each doping and temperature.", "While one sign of carrier conducts, the coefficient depends on how the relaxation time changes with energy, and not on its length. The second set of values has scattering in proportion to the density of states, which in doped crystals missed measurements by more, nearly always falling short, and sometimes had the wrong sign.", "Doping only moves the Fermi level in the static crystal's bands, which is crude at 10²¹ per cm³. Phonon drag and polarons are left out, and whether the crystal can be so doped or so heated isn't calculated."], "caution": "Some of these results are doubtful; see the notes after them.", "values": {"net_doping_per_cm3": [1e+18, 1e+19, 1e+20, 1e+21], "seebeck_coefficient_microvolt_per_K": {"300 K": [559, 363, 179, 55], "600 K": [297, 453, 266, 112], "900 K": [-123, 184, 321, 158]}, "seebeck_coefficient_with_scattering_by_density_of_states_microvolt_per_K": {"300 K": [489, 296, 133, 26], "600 K": [46, 385, 209, 52], "900 K": [-275, -50, 242, 83]}, "seebeck_coefficient_by_axis_microvolt_per_K": {"best conducting": {"300 K": [552, 356, 174, 50], "600 K": [319, 445, 257, 97], "900 K": [-144, 184, 304, 133]}, "second": {"300 K": [558, 362, 179, 62], "600 K": [173, 459, 278, 136], "900 K": [-200, 111, 345, 190]}, "third": {"300 K": [581, 382, 190, 56], "600 K": [466, 463, 273, 110], "900 K": [198, 329, 324, 153]}}, "conductivity_over_relaxation_time_1e18_per_ohm_m_s": {"300 K": [0.036, 0.36, 3.5, 31], "600 K": [0.053, 0.34, 3.3, 31], "900 K": [0.54, 0.56, 3.1, 29]}, "conductivity_over_relaxation_time_by_axis_1e18_per_ohm_m_s": {"best conducting": {"300 K": [0.057, 0.57, 5.4, 45], "600 K": [0.076, 0.51, 4.9, 42], "900 K": [0.74, 0.76, 4.4, 38]}, "second": {"300 K": [0.031, 0.31, 3.0, 28], "600 K": [0.053, 0.3, 2.9, 30], "900 K": [0.67, 0.61, 3.1, 31]}, "third": {"300 K": [0.019, 0.2, 2.0, 21], "600 K": [0.029, 0.2, 2.0, 20], "900 K": [0.21, 0.31, 2.0, 18]}}, "undoped_seebeck_coefficient_microvolt_per_K": {"300 K": -411, "600 K": -225, "900 K": -158}, "undoped_seebeck_coefficient_with_scattering_by_density_of_states_microvolt_per_K": {"300 K": -643, "600 K": -390, "900 K": -291}, "undoped_seebeck_coefficient_by_axis_microvolt_per_K": {"best conducting": {"300 K": -400, "600 K": -236, "900 K": -179}, "second": {"300 K": -624, "600 K": -343, "900 K": -230}, "third": {"300 K": 472, "600 K": 247, "900 K": 169}}, "undoped_conductivity_over_relaxation_time_1e18_per_ohm_m_s": {"300 K": 7.1e-05, "600 K": 0.049, "900 K": 0.56}, "undoped_conductivity_over_relaxation_time_by_axis_1e18_per_ohm_m_s": {"best conducting": {"300 K": 0.00011, "600 K": 0.071, "900 K": 0.77}, "second": {"300 K": 8.8e-05, "600 K": 0.061, "900 K": 0.7}, "third": {"300 K": 2e-05, "600 K": 0.017, "900 K": 0.2}}, "undoped_carriers_of_each_sign_per_cm3": {"300 K": 620000000000000.0, "600 K": 4.5e+17, "900 K": 5.4e+18}, "fermi_level_below_the_valence_band_top_eV": {"300 K": [-0.1, -0.04, 0.03, 0.2], "600 K": [-0.25, -0.14, -0.01, 0.18], "900 K": [-0.31, -0.25, -0.08, 0.15]}, "conductivity_mass_in_electron_masses": {"300 K": [0.78, 0.79, 0.81, 0.9], "600 K": [0.84, 0.84, 0.85, 0.92], "900 K": [0.9, 0.9, 0.9, 0.97]}, "seebeck_mass_in_electron_masses": {"300 K": [1.7, 1.7, 1.7, 1.9], "600 K": [1.8, 1.8, 1.8, 2.1], "900 K": [1.9, 2.0, 2.0, 2.2]}, "highest_power_factor_over_relaxation_time_1e10_W_per_m_K2_s": {"300 K": 12, "600 K": 39, "900 K": 72}, "doping_at_that_power_factor_per_cm3": {"300 K": 2e+20, "600 K": 1e+21, "900 K": 1e+21}, "seebeck_coefficient_at_that_power_factor_microvolt_per_K": {"300 K": 134, "600 K": 112, "900 K": 158}, "gap_of_these_bands_eV": 0.57}, "structure": {"cell": {"a": 8.185, "b": 3.503, "c": 6.198, "beta": 103.95}, "sites": [["Au", "2a", 0, 0, 0], ["Au", "2d", 0, 0.5, 0.5], ["S", "4i", 0.1454, 0, 0.7252]], "relaxed_in": "r²SCAN+rVV10", "starting_structure": "a calculated one from the Open Quantum Materials Database"}, "ground_state": {"method": "r²SCAN+rVV10", "program": "dft", "energy_above_hull_meV_per_atom": 0, "magnetic_order": "none"}, "notes_on_the_results": {"notes": ["The undoped crystal's own electrons and holes change the coefficient by 10 μV/K or more up to 10¹⁸ per cm³ at 600 K and up to 10¹⁹ at 900 K, and the second set's often at heavier doping and lower temperature too. Those values, of which some even have their sign reversed, hang on the gap, and on giving electrons and holes the same relaxation time. r²SCAN usually makes a gap too narrow. HSE06 gives these bands a gap of 1.00 eV.", "The bands have a gap of 0.57 eV, against a gap of 0.57 eV without spin–orbit coupling.", "Within 0.3 eV of their top, the valence bands have maxima at the zone-boundary point k = (1, 0, −0.5) (one valley) and at the zone-boundary point k = (0, 0, 0.5) (one valley, 0.02 eV lower). Here k is in the reciprocal axes of the conventional cell. Valleys with a barrier of under 15 meV between them count as one.", "The highest power factor is sought among the dopings of 10¹⁷ to 10²¹ per cm³ that give the coefficient the carriers' own sign, and leave the Fermi level within 0.5 eV of the gap. At 600 and 900 K it is still rising at one of those limits.", "The remaining notes are on the crystal's structure and ground state.", "At its size, the gap in r²SCAN+rVV10 is typically 20 to 40% too narrow, by our tests, and can be under half the real one."]}, "run_times": {"this_property": ["r²SCAN single point, 2 runs (4 atoms): 7 s (120 k-points) and 11 s (480 k-points) on 4 vCPUs (Intel Xeon).", "r²SCAN single point with band energies, 3 runs (4 atoms, 240 k-points): from 10 s (bands at 41 k-points) to 16 s (bands at 370 k-points) on 4 vCPUs (Intel Xeon), summing to 40 s.", "r²SCAN+SOC single point with band energies, 3 runs (4 atoms, 240 k-points): from 7 s (bands at 134 k-points) to 11 s (bands at 261 k-points) on 16 vCPUs (AMD EPYC), summing to 26 s.", "BoltzTraP2, band interpolation and Boltzmann transport (4 atoms, 4 bands, 666 irreducible k-points): 9 s on 4 vCPUs (AMD EPYC).", "BoltzTraP2, band interpolation and search for valleys (4 atoms, 4 bands, 666 irreducible k-points): 8 s on 4 vCPUs (AMD EPYC).", "Together these used 12 vCPU-minutes."]}}